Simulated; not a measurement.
{"material": "amorphous SiO₂/largely crystalline HfO₂ with an oxide layer of 50% Mg and 50% Sc, at 10.9×10¹⁴ cations/cm²", "family": "thinner and thicker dipole layers between amorphous silica and largely crystalline hafnia", "design": {"dopant": "Sc", "codopant": "Mg", "share": 50, "cations": 12}, "added_cations_1e14_per_cm2": {"Mg": 5.44, "Sc": 5.44}, "method": "Learned potentials made this structure. NEP89 quenched the two films, and PET-MAD relaxed them, and then, with every mass set to 25 u, melted the middle of the stack at 5000 K, held it at 3200 K for 4.5 ps, cooled it to 1400 K in 9 ps and then to 100 K, and relaxed it. r²SCAN at 500 eV (PAW, Γ point, dipole correction) then relaxed it for up to 12 steps, towards 0.12 eV/Å. Atoms tagged 0 stayed where the potentials put them, and those tagged 2 moved as one body. The undoped stacks' and crystalline oxides' values were calculated beforehand in the DFT code, with the same PAW files. A threshold shift is the vacuum step of a blank, which is the same stack with a layer of HfO₂, less this stack's. The blank's layer has as many cations as this one. What HSE06 adds to the blank is taken from a blank with eight. No cell was tested for whether bonds still join the silica to the hafnia.", "check_against_measurements": "At this dose the method failed its check. With La, Al and Y, mean shifts from the blank were 0.37 V off, where predicting no shift gives 0.29, though the three came out in the measured order. From the stack with no layer, which wasn't the check's zero, they were 0.20 V off. The measured values were interpolated or scaled from other doses, and the other elements and quantities are unchecked at this one. Measured with Mg alone, in other stacks: −0.2 V (Ritzenthaler et al., ICICDT 2015) and −0.5 V (Sato et al., VLSI Symposium 2008), both at unknown doses. Measured with Sc alone, in other stacks: −0.05 V for a whole film of its oxide, with fixed charge taken out (Adachi et al., ECS Transactions 11(4), 157, 2007).", "limits": "There is no silicon channel, gate metal or fixed charge, and the layer was put at the interface by hand. The potentials have no explicit long-range electrostatics. PET-MAD's energies favour large dipoles more than r²SCAN's do, so it probably exaggerates differences between layers. The slab's free faces can set its gap. The melt's height is fixed by an assumed volume for each oxide, which the added thickness mostly repeats.", "note": "This is one small glass. Its step scatters from glass to glass by 0.6 to 1.2 V, depending on the layer, so only the mean of many is a prediction. A state's shares are as the DFT code divides it among the atoms, and another division would give other shares.", "zero_of_the_shifts": "The blank only adds HfO₂ to HfO₂, which should shift nothing, yet its vacuum step lies 0.41 ± 0.05 V from that of the stack with no layer, for an unknown cause. So the zero of these shifts is unsure by about that much, and those from the blank were mostly more negative than the measured ones.", "threshold_shift_of_all_cells_V": {"mean": -0.558, "standard_error": 0.078, "cells": 127, "mean_from_the_stack_with_no_layer": -0.146}, "r2SCAN": {"vacuum_step_hafnia_less_silica_eV": -1.635, "slab_gap_eV": 4.169, "highest_filled_state_shares": {"Si": 0.0, "O": 0.95, "Hf": 0.03, "Mg": 0.01, "Sc": 0.01}, "lowest_empty_state_shares": {"Si": 0.0, "O": 0.41, "Hf": 0.58, "Mg": 0.0, "Sc": 0.01}, "threshold_shift_V": -0.51, "largest_force_left_eV_per_angstrom": 0.09, "dopants": {"Mg": {"effective_coordination_number": 4.21, "oxygen_bond_angstrom": 2.024, "share_of_its_oxygens_on_Si": 0.48, "share_of_its_oxygens_on_Hf": 0.64}, "Sc": {"effective_coordination_number": 4.91, "oxygen_bond_angstrom": 2.076, "share_of_its_oxygens_on_Si": 0.62, "share_of_its_oxygens_on_Hf": 0.45}}, "Si_O_Si_bridges": 37, "oxygens_on_one_Si": 22, "O_O_bonds": 0}, "structure_from_the_learned_potentials": {"cell_angstrom": [10.5, 10.5, 29.0], "elements": "Si O O Si O O Si O O O O O O O O O O O Si Si O Si O O O O Si Si O O Si O O Si Si O Si O Si Si O O O O Si Si O O O O O O O Si Si O O O Si Si Si O O Si O O O Si O O O Si O Hf Hf O Hf O O O Hf O O Hf O O O O O O Hf Hf Hf O O O O Hf O Hf Hf O O Hf Hf O O Hf O Hf Hf O Hf O Hf O Hf O O O O O Hf O O Hf O O O Hf O O O O O O O O O O O Hf O Hf Mg Sc Sc O O Sc O Mg O O Mg Sc O O O Mg O O Mg Sc O O O Sc O O Mg", "tags": "110110010111001001101111011001000100010100000111100100100011011010001010111222122112212221121211222211121221122221121111221122121121211221221112111111111111111111111111111", "positions_angstrom": [[1.825, 10.472, 16.479], [3.372, 6.693, 9.708], [6.627, 9.704, 5.312], [9.753, 1.885, 12.214], [8.598, 6.729, 11.618], [6.718, 4.893, 7.506], [4.509, 2.993, 8.219], [5.871, 2.961, 9.123], [7.6, 8.615, 7.604], [4.127, 7.546, 12.655], [6.952, 7.75, 15.942], [6.815, 9.944, 10.106], [5.556, 5.339, 5.169], [1.045, 4.351, 5.83], [4.015, 9.728, 9.748], [8.348, 3.036, 8.169], [1.243, 9.675, 5.443], [7.573, 4.804, 10.025], [4.793, 6.073, 12.83], [0.204, 8.68, 6.22], [2.409, 9.49, 12.387], [9.585, 6.985, 12.835], [5.23, 1.036, 12.154], [10.404, 5.642, 13.139], [4.457, 6.346, 7.289], [0.079, 8.31, 12.777], [0.876, 9.535, 11.982], [7.862, 9.688, 6.389], [9.864, 2.401, 6.132], [9.95, 2.531, 10.724], [4.021, 10.445, 8.329], [7.293, 3.114, 5.721], [2.915, 6.08, 5.196], [0.697, 2.246, 9.603], [3.371, 5.82, 8.351], [4.822, 3.277, 6.64], [7.117, 3.914, 8.75], [1.05, 9.08, 10.402], [1.555, 5.878, 6.085], [7.81, 8.556, 14.796], [3.652, 4.265, 8.769], [3.831, 10.454, 5.208], [1.917, 5.953, 7.667], [3.85, 1.557, 8.418], [6.113, 4.17, 6.167], [0.05, 9.65, 9.213], [8.869, 7.361, 14.263], [4.409, 0.155, 14.556], [7.004, 7.366, 9.74], [1.891, 1.73, 6.061], [5.171, 9.845, 7.347], [1.996, 2.386, 10.484], [8.015, 0.734, 6.878], [0.844, 2.901, 6.566], [7.287, 6.2, 10.801], [9.223, 9.119, 5.711], [2.683, 10.059, 7.493], [0.941, 3.118, 8.179], [4.566, 1.427, 13.546], [7.575, 8.813, 9.248], [2.395, 0.167, 6.007], [1.611, 3.831, 15.173], [6.08, 5.954, 11.835], [8.362, 2.306, 6.699], [0.278, 0.735, 9.088], [4.749, 7.971, 5.29], [0.517, 7.113, 5.828], [4.431, 6.442, 5.674], [9.118, 9.128, 9.736], [0.293, 8.938, 7.827], [10.378, 2.705, 13.487], [5.069, 9.499, 5.748], [7.135, 9.242, 13.514], [6.622, 1.935, 19.69], [8.096, 8.756, 20.128], [3.724, 9.086, 22.012], [4.841, 7.338, 22.3], [6.206, 0.335, 23.773], [8.565, 3.858, 15.583], [3.722, 5.591, 22.012], [4.839, 0.337, 22.298], [1.438, 7.272, 18.699], [4.86, 3.797, 20.197], [7.505, 9.08, 23.401], [3.724, 2.089, 22.01], [9.988, 7.557, 20.243], [8.974, 5.584, 22.012], [6.25, 2.081, 21.814], [8.649, 0.331, 23.823], [3.342, 10.379, 17.059], [8.538, 3.814, 17.672], [2.256, 9.085, 23.405], [2.31, 6.603, 16.96], [3.4, 3.839, 23.824], [4.811, 7.36, 20.087], [8.294, 1.813, 18.262], [8.649, 3.829, 23.822], [4.839, 3.84, 22.298], [8.654, 7.333, 23.829], [7.501, 2.08, 23.399], [10.356, 4.648, 14.836], [7.402, 0.025, 19.637], [0.326, 6.298, 15.943], [2.253, 2.087, 23.4], [4.404, 9.043, 18.958], [0.957, 3.837, 23.774], [8.976, 9.08, 22.011], [0.819, 9.07, 19.393], [4.075, 7.609, 17.459], [10.093, 7.332, 22.304], [10.089, 3.832, 22.299], [1.004, 9.076, 21.821], [7.504, 5.581, 23.401], [10.202, 0.174, 20.108], [7.828, 10.458, 17.424], [3.405, 7.339, 23.831], [2.011, 3.211, 17.2], [7.314, 7.061, 19.644], [4.88, 0.457, 20.189], [2.635, 9.604, 19.539], [6.252, 9.079, 21.817], [6.212, 7.333, 23.774], [5.002, 1.028, 16.471], [3.687, 2.571, 16.237], [6.207, 3.835, 23.772], [2.253, 5.588, 23.404], [10.229, 3.88, 20.224], [1.0, 2.081, 21.816], [7.378, 3.886, 19.466], [0.31, 5.682, 19.465], [6.251, 5.582, 21.816], [9.283, 5.638, 18.19], [1.002, 5.581, 21.818], [3.63, 5.214, 16.351], [2.087, 2.2, 18.956], [3.4, 0.338, 23.823], [8.973, 2.08, 22.008], [5.487, 2.578, 14.325], [0.962, 7.332, 23.779], [0.958, 0.337, 23.774], [0.825, 9.449, 17.284], [6.016, 5.466, 19.656], [7.013, 1.08, 15.933], [10.09, 0.331, 22.299], [3.238, 8.998, 14.074], [0.307, 8.36, 15.329], [5.339, 6.475, 16.28], [5.374, 2.053, 18.201], [5.252, 5.751, 14.379], [6.902, 0.049, 11.965], [5.88, 9.888, 17.612], [7.962, 7.025, 17.675], [3.778, 4.79, 12.641], [6.47, 5.551, 17.624], [3.104, 3.28, 11.639], [3.318, 8.308, 10.81], [2.274, 7.754, 15.301], [3.124, 2.223, 13.376], [1.225, 1.466, 16.398], [1.404, 1.747, 14.367], [1.54, 10.114, 14.88], [8.865, 9.49, 15.663], [3.763, 2.073, 19.835], [3.875, 4.009, 14.698], [0.069, 0.412, 12.228], [8.188, 1.589, 12.64], [10.403, 3.199, 17.676], [0.198, 2.098, 19.511], [8.763, 8.793, 18.229], [1.756, 4.946, 18.23], [7.516, 2.359, 14.508]]}, "structure_after_r2SCAN": {"cell_angstrom": [10.5, 10.5, 29.0], "elements": "Si O O Si O O Si O O O O O O O O O O O Si Si O Si O O O O Si Si O O Si O O Si Si O Si O Si Si O O O O Si Si O O O O O O O Si Si O O O Si Si Si O O Si O O O Si O O O Si O Hf Hf O Hf O O O Hf O O Hf O O O O O O Hf Hf Hf O O O O Hf O Hf Hf O O Hf Hf O O Hf O Hf Hf O Hf O Hf O Hf O O O O O Hf O O Hf O O O Hf O O O O O O O O O O O Hf O Hf Mg Sc Sc O O Sc O Mg O O Mg Sc O O O Mg O O Mg Sc O O O Sc O O Mg", "tags": "110110010111001001101111011001000100010100000111100100100011011010001010111222122112212221121211222211121221122221121111221122121121211221221112111111111111111111111111111", "positions_angstrom": [[1.973, 10.454, 16.26], [3.385, 6.67, 9.71], [6.627, 9.704, 5.312], [9.827, 1.885, 12.124], [8.74, 6.72, 11.472], [6.718, 4.893, 7.506], [4.509, 2.993, 8.219], [5.86, 2.988, 9.141], [7.6, 8.615, 7.604], [4.243, 7.57, 12.542], [7.078, 7.732, 15.72], [6.819, 10.024, 9.959], [5.556, 5.339, 5.169], [1.045, 4.351, 5.83], [4.057, 9.737, 9.74], [8.348, 3.036, 8.169], [1.243, 9.675, 5.443], [7.653, 4.815, 9.971], [4.874, 6.082, 12.678], [0.204, 8.68, 6.22], [2.506, 9.528, 12.271], [9.739, 6.948, 12.68], [5.346, 1.052, 11.92], [10.599, 5.623, 12.937], [4.457, 6.346, 7.289], [0.206, 8.302, 12.699], [0.966, 9.553, 11.908], [7.862, 9.688, 6.389], [9.864, 2.401, 6.132], [9.966, 2.553, 10.648], [4.021, 10.445, 8.329], [7.293, 3.114, 5.721], [2.915, 6.08, 5.196], [0.71, 2.228, 9.566], [3.371, 5.82, 8.351], [4.822, 3.277, 6.64], [7.117, 3.914, 8.75], [1.085, 9.078, 10.338], [1.555, 5.878, 6.085], [7.951, 8.501, 14.572], [3.652, 4.265, 8.769], [3.831, 10.454, 5.208], [1.917, 5.953, 7.667], [3.85, 1.557, 8.418], [6.113, 4.17, 6.167], [0.049, 9.656, 9.2], [8.982, 7.264, 14.094], [4.548, 0.168, 14.309], [7.019, 7.407, 9.729], [1.891, 1.73, 6.061], [5.171, 9.845, 7.347], [2.005, 2.314, 10.455], [8.015, 0.734, 6.878], [0.844, 2.901, 6.566], [7.385, 6.215, 10.724], [9.223, 9.119, 5.711], [2.683, 10.059, 7.493], [0.941, 3.118, 8.179], [4.691, 1.447, 13.307], [7.59, 8.839, 9.22], [2.395, 0.167, 6.007], [1.783, 3.823, 14.943], [6.19, 5.942, 11.749], [8.362, 2.306, 6.699], [0.258, 0.735, 9.043], [4.749, 7.971, 5.29], [0.517, 7.113, 5.828], [4.431, 6.442, 5.674], [9.122, 9.146, 9.752], [0.293, 8.938, 7.827], [10.489, 2.708, 13.363], [5.069, 9.499, 5.748], [7.275, 9.175, 13.29], [6.811, 1.89, 19.418], [8.268, 8.707, 19.832], [3.894, 9.019, 21.723], [5.011, 7.271, 22.012], [6.376, 0.268, 23.484], [8.695, 3.889, 15.364], [3.892, 5.524, 21.724], [5.009, 0.27, 22.01], [1.619, 7.226, 18.485], [5.021, 3.74, 19.916], [7.674, 9.013, 23.113], [3.894, 2.022, 21.722], [10.147, 7.499, 19.966], [9.144, 5.517, 21.724], [6.42, 2.014, 21.526], [8.819, 0.264, 23.535], [3.497, 10.338, 16.802], [8.703, 3.785, 17.437], [2.426, 9.018, 23.117], [2.477, 6.573, 16.75], [3.57, 3.772, 23.536], [4.966, 7.289, 19.819], [8.487, 1.774, 18.014], [8.818, 3.762, 23.534], [5.008, 3.772, 22.01], [8.823, 7.266, 23.541], [7.671, 2.013, 23.11], [10.514, 4.621, 14.631], [7.559, -0.033, 19.342], [0.492, 6.28, 15.736], [2.423, 2.02, 23.112], [4.594, 9.008, 18.71], [1.127, 3.77, 23.486], [9.145, 9.013, 21.723], [1.008, 9.016, 19.158], [4.244, 7.575, 17.224], [10.263, 7.265, 22.015], [10.259, 3.765, 22.011], [1.174, 9.008, 21.533], [7.674, 5.514, 23.113], [10.36, 0.117, 19.831], [7.984, 10.419, 17.152], [3.575, 7.272, 23.543], [2.189, 3.206, 16.961], [7.462, 7.027, 19.356], [5.052, 0.392, 19.908], [2.822, 9.55, 19.272], [6.422, 9.012, 21.529], [6.382, 7.266, 23.486], [5.153, 0.99, 16.22], [3.854, 2.536, 16.002], [6.377, 3.768, 23.484], [2.423, 5.52, 23.116], [10.378, 3.809, 19.939], [1.17, 2.014, 21.528], [7.548, 3.845, 19.222], [0.478, 5.63, 19.222], [6.421, 5.515, 21.528], [9.458, 5.598, 17.944], [1.171, 5.514, 21.53], [3.776, 5.162, 16.17], [2.252, 2.152, 18.69], [3.569, 0.271, 23.534], [9.143, 2.013, 21.72], [5.618, 2.591, 14.079], [1.132, 7.265, 23.491], [1.128, 0.27, 23.485], [0.975, 9.437, 17.07], [6.176, 5.413, 19.376], [7.161, 1.071, 15.689], [10.259, 0.264, 22.011], [3.39, 9.006, 13.919], [0.463, 8.326, 15.131], [5.483, 6.439, 16.066], [5.552, 2.005, 17.949], [5.348, 5.712, 14.199], [7.009, 0.058, 11.817], [6.04, 9.846, 17.335], [8.137, 6.968, 17.407], [3.834, 4.836, 12.453], [6.651, 5.486, 17.361], [3.175, 3.335, 11.438], [3.364, 8.307, 10.758], [2.434, 7.745, 15.11], [3.255, 2.244, 13.162], [1.398, 1.454, 16.174], [1.558, 1.733, 14.159], [1.663, 10.086, 14.675], [9.009, 9.454, 15.402], [3.946, 2.012, 19.532], [4.005, 3.99, 14.485], [0.129, 0.41, 12.14], [8.272, 1.594, 12.535], [10.577, 3.195, 17.381], [0.356, 2.038, 19.211], [8.919, 8.738, 17.936], [1.924, 4.911, 18.019], [7.621, 2.412, 14.322]]}, "run_times": ["melt and quench of 2 cells with the learned potential PET-MAD, 64 runs (171 atoms): 2,186 to 6,576 s each on 4 vCPUs (AMD EPYC, Intel Xeon).", "r²SCAN relaxation, 127 runs (171 atoms): 106 to 808 s each on 16 vCPUs (AMD EPYC, Intel Xeon).", "HSE06 single point, 4 runs (171 atoms): 643 to 748 s each on 16 vCPUs (AMD EPYC)."]}